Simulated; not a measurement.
{"formula": "Li2SnF6", "space_group": "P4_2/mnm", "property": "electronic permittivity and Born charges", "method": {"name": "HSE06 perturbation theory, with the ions held, on the structure from r²SCAN", "program": "dft", "known_error": "In our tests of HSE06 on 19 crystals without moments, the electronic permittivity was typically 2% from the measured one, and at worst 35% too low."}, "notes": ["The indices and the reflectance, at normal incidence, hold well below the gap and above the vibrations, and the polarisability is by Clausius and Mossotti's relation. A single permittivity is a mean over directions, and the single index and the reflectance follow from the mean electronic permittivity. The principal indices are listed lowest first, and the birefringence is their spread.", "Tensors have x along a and y in the plane of a and b, and a Born tensor is that of the atom at its site's listed position, with a row for each direction of the field. An element's sites are numbered in the structure's order.", "The structure's stability wasn't tested in HSE06.", "The values leave out spin–orbit coupling.", "The remaining notes are on the crystal's structure and ground state.", "The gap of a halide in r²SCAN is typically 25 to 35% too narrow, by our tests."], "structure": {"cell": {"a": 4.695, "c": 9.132}, "sites": [["Li", "4e", 0, 0, 0.3387], ["Sn", "2a", 0, 0, 0], ["F", "4f", 0.2982, 0.2982, 0], ["F", "8j", 0.3021, 0.3021, 0.3387]], "relaxed_in": "r²SCAN", "starting_structure": "a calculated one from the Materials Cloud three-dimensional crystals database, as copied in the data set Massive Atomic Diversity"}, "values": {"electronic_permittivity": 2.07, "refractive_index": 1.44, "principal_refractive_indices": [1.431, 1.431, 1.45], "birefringence": 0.019, "reflectance_below_the_gap": 0.032, "electronic_polarisability_Å3_per_formula_unit": 6.3, "electronic_permittivity_tensor": [[2.05, 0, 0], [0, 2.05, 0], [0, 0, 2.1]], "born_charges_e": [{"site": "Li", "mean": 1.13, "tensor": [[1.12, 0.05, 0], [0.05, 1.12, 0], [0, 0, 1.17]]}, {"site": "Sn", "mean": 3.71, "tensor": [[3.68, 0.1, 0], [0.1, 3.68, 0], [0, 0, 3.76]]}, {"site": "F1", "mean": -1.01, "tensor": [[-1.11, -0.36, 0], [-0.36, -1.11, 0], [0, 0, -0.81]]}, {"site": "F2", "mean": -0.99, "tensor": [[-0.92, -0.21, -0.18], [-0.21, -0.92, -0.18], [-0.16, -0.16, -1.12]]}]}, "ground_state": {"method": "r²SCAN", "program": "dft", "energy_above_hull_meV_per_atom": 10, "magnetic_order": "none"}, "notes_on_the_results": {"notes": ["The remaining notes are on the crystal's structure and ground state.", "The crystal lies 10 meV per atom above another structure of this formula, one from the Materials Project in space group P-31m."]}, "run_times": {"this_property": ["HSE06 single point (18 atoms, 18 k-points): 8 s on 16 vCPUs (AMD EPYC).", "HSE06 DFPT permittivity and Born charges with their ground state (18 atoms, 18 k-points, further k-points of its own for the field's response): 34 s on 16 vCPUs (AMD EPYC).", "Together these used 11 vCPU-minutes."]}}